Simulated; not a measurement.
{"property": "formation energy and charge levels of a defect in a 2D semiconductor or insulator", "host": "monolayer antimonene (buckled honeycomb)", "formula": "Sb", "defect": "an adatom of Li", "symbol": "Li_ad", "series": ["Adatoms on monolayer antimonene, with what is put in changing", "Monolayers with Li as an adatom, with the host changing"], "method": "Plane-wave PAW DFT in our DFT code, on a free-standing monolayer that repeats only in its plane, with no symmetry and no vibrations. r²SCAN+rVV10 made 85 rough relaxations in a cell of 24 sites at one k-point, from different sites, remade bonds, random moves and net spins, and from the lowest neutral shapes among 120 relaxations in a learned potential. The search had no starts from the learned potential PET-MAD. In 3,051 other cases its starts gave a neutral form over 0.1 eV (4% of a typical gap) below the other first starts' in 1.0%, and such a form of another defect in 2.4%. That test covered only neutral states. r²SCAN+rVV10 relaxed the lowest few at each charge in the main cell of 72 sites at Γ, and HSE06, which has no dispersion here, relaxed the lowest few of those, and each charge's shape at the next. r²SCAN+rVV10 also tried HSE06's lowest. rev-vdW-DF2 relaxed only r²SCAN+rVV10's lowest, or failing that HSE06's. Each of these three functionals has its own lattice, which is held. Forces were brought under 0.025 eV/Å. The charges from −2 to +2 were tried. The screened hybrid is a single point on HSE06's structure. It is r²SCAN with a share of exact exchange that follows the sheet's calculated screening, from 7% at short range to 100% at long range. Spin–orbit coupling is only in the values that name it, which are single points with any moment along the normal. Each listed charge's lowest state in the main cell was tested by our DFT code's search for lower electronic states. A charged cell is corrected to a lone defect by our own form of the dielectric-slab correction (after Komsa and others, Phys. Rev. X 4, 031044), with r²SCAN+rVV10's static polarisabilities and the far atoms' potentials.", "lab_check_and_known_error": "This kind missed its lab check for levels, sites and ionisation energies, and passed it for the type of doping. The levels were measured by tunnelling in Mo and W dichalcogenides on substrates, while these sheets are free, and are themselves uncertain by 0.1 to 0.35 eV. With spin–orbit shifts added, HSE06's one-electron levels missed 21 measured depths by 0.30 eV on average (14% of the gap, against a mark of 10%), mostly by being shallower, and ordered 87% of clearly different pairs rightly. Its charge transition levels missed 12 by 0.29 eV (15%), the screened hybrid's by 0.27 (14%), and both ordered only 55% rightly. HSE06 had the measured type of doping in 24 of 26 cases, and the site, shape or spin in 10 of 14, some of them measured on thicker crystals, and two hosts' ionisation energies missed by 3% on average. Before doubtful measurements were set aside those were 25 of 29, 10 of 15 and, for three hosts, 6%. No formation energy was checked against a measurement. In r²SCAN+rVV10, and mostly in Mo and W dichalcogenides, a cell about twice as large moved formation energies and levels by 0.02 eV on average (under 1% of the mean energy or gap), though a shallow carrier's can move by 0.2. In that functional VASP repeated 49 formation energies to 0.02 eV on average (0.7% of their mean size), and 99 levels to under 0.01 eV (0.3% of the gap). In 59 cases from across this kind, a search with three times the starts found an HSE06 state that was over 0.1 eV lower (4% of a typical gap) at 10 of 195 charges, by up to 0.85 eV, though at none in a Mo or W dichalcogenide.", "definitions": "A defect counts as named while its guests stay near their sites and no other atom leaves its own by most of a bond. Other defects of the same atoms, such as swaps, weren't searched in full. Charge transition levels are thermodynamic, between the lowest shapes and spins found at each charge, and include the weakly screened energy of charging a sheet in vacuum. Of the band gaps, only the screened hybrid's and G₀W₀'s have that energy too, so a level just beyond another method's edge (a negative depth) can be inside a free sheet's gap. The screened hybrid's depths can be a few tenths of an eV too large, as its gap is mostly wider than G₀W₀'s and lacks spin–orbit coupling. A substrate or a dielectric would narrow the gap, and make donors and acceptors shallower. A carrier spreads over the cell if its mean weight on the outer half of the atoms is over 60% of that on all. A charge that is only such a carrier isn't counted, and a method that doesn't hold a charge has no value for its levels. A defect that is positive at mid-gap acts as a donor, and one that is negative as an acceptor, while a neutral one may still be a deep trap. There two charges are given where a level lies within 0.1 eV, and a neutral defect's spread carrier counts as given up. The screening length is 2π times the in-plane polarisability. One-electron levels are Kohn–Sham eigenvalues above that method's valence band, aligned by the far atoms with no charge correction. They're among the ten bands on either side of the last filled one, less those that spread over the cell. Without spin or spin–orbit coupling each holds two electrons. HSE06's solid reservoirs have r²SCAN+rVV10's cells, which are scaled to its own minimum unless they hold layers, chains or molecules. In a limit that is rich in one of the host's elements, the monolayer sets the other's, and no further compound is considered. A method in which the monolayer is unstable against its elements has no such limits. Heights count from the bent sheet, and nearest atoms are in Å from the defect's middle, with z along the normal. Moments are Hirshfeld's. A small v is a vacancy.", "notes": ["Li_ad(+1) bends or strains the whole cell, so its energy depends on the cell's size.", "Li_ad(-1) bends or strains the whole cell, so its energy depends on the cell's size.", "At the charge +2, r²SCAN+rVV10 didn't hold a further hole at the defect.", "At the charge -2, r²SCAN+rVV10 didn't hold a further electron at the defect."], "host_values": {"lattice_constants_Å": {"HSE06": [4.08], "r²SCAN+rVV10": [4.071], "rev-vdW-DF2": [4.098]}, "bonds_in_HSE06_Å": {"Sb–Sb": [2.85]}, "band_gap_eV": {"HSE06": 1.8, "screened hybrid": 2.53, "r²SCAN+rVV10": 1.5, "rev-vdW-DF2": 1.22, "r²SCAN+rVV10 with spin–orbit coupling": 1.23, "G₀W₀ from r²SCAN, on HSE06's structure": 2.48}, "valence_band_from_the_vacuum_eV": {"HSE06": -5.24, "screened hybrid": -5.63, "r²SCAN+rVV10": -5.07, "rev-vdW-DF2": -4.96, "r²SCAN+rVV10 with spin–orbit coupling": -4.8}, "static_screening_length_in_r²SCAN+rVV10_Å": 31.1}, "formation_energy_when_neutral_eV": {"caution": "Some of these results are doubtful; see the notes after them.", "from bcc Li": {"HSE06": 0.27, "r²SCAN+rVV10": 0.2, "rev-vdW-DF2": 0.18}, "notes_on_the_results": {"caution": ["The defect overlaps its images, so this value depends on the cell's size. In r²SCAN+rVV10 it moves by +0.14 eV from Γ to the zone's boundary. In rev-vdW-DF2 a carrier spreads over the cell, unlike in HSE06. The defect bends or strains the whole cell, so its energies depend on the cell's size, and a substrate would change them."]}}, "energy_released_as_the_free_neutral_atom_joins_the_sheet_eV": {"HSE06": 1.29, "r²SCAN+rVV10": 1.42, "rev-vdW-DF2": 1.38}, "charge_with_the_Fermi_level_at_mid_gap": {"HSE06": "+1", "screened hybrid": "+1", "r²SCAN+rVV10": "+1", "rev-vdW-DF2": "+1"}, "charges_stable_within_the_gap": {"HSE06": [1, 0, -1], "screened hybrid": [1, 0, -1]}, "charge_transition_levels": [{"transition": "(+1/0)", "caution": "Some of these results are doubtful; see the notes after them.", "from_the_vacuum_eV": {"HSE06": -4.08, "screened hybrid": -4.1, "r²SCAN+rVV10": -4.16, "rev-vdW-DF2": -4.27, "r²SCAN+rVV10 with spin–orbit coupling": -4.16}, "above_the_valence_band_eV": {"HSE06": 1.16, "screened hybrid": 1.53, "r²SCAN+rVV10": 0.91, "rev-vdW-DF2": 0.69, "r²SCAN+rVV10 with spin–orbit coupling": 0.64}, "below_the_conduction_band_eV": {"HSE06": 0.64, "screened hybrid": 1.0, "r²SCAN+rVV10": 0.59, "rev-vdW-DF2": 0.53, "r²SCAN+rVV10 with spin–orbit coupling": 0.59}, "notes_on_the_results": {"caution": ["The defect overlaps its images, so this value depends on the cell's size. In r²SCAN+rVV10 it moves by +0.14 eV from Γ to the zone's boundary. In rev-vdW-DF2 a carrier spreads over the cell, unlike in HSE06."]}}, {"transition": "(0/-1)", "caution": "Some of these results are doubtful; see the notes after them.", "from_the_vacuum_eV": {"HSE06": -3.74, "screened hybrid": -3.76, "r²SCAN+rVV10": -3.67, "rev-vdW-DF2": -3.74, "r²SCAN+rVV10 with spin–orbit coupling": -3.69}, "above_the_valence_band_eV": {"HSE06": 1.51, "screened hybrid": 1.86, "r²SCAN+rVV10": 1.4, "rev-vdW-DF2": 1.21, "r²SCAN+rVV10 with spin–orbit coupling": 1.11}, "below_the_conduction_band_eV": {"HSE06": 0.3, "screened hybrid": 0.66, "r²SCAN+rVV10": 0.1, "rev-vdW-DF2": 0.01, "r²SCAN+rVV10 with spin–orbit coupling": 0.12}, "notes_on_the_results": {"caution": ["In rev-vdW-DF2 a carrier spreads over the cell, unlike in HSE06."]}}], "agreement_of_the_methods": "HSE06, r²SCAN+rVV10 and rev-vdW-DF2 agree on the sign of the formation energy from the elements, and span 0.09 eV, or 33% of the largest. HSE06, screened hybrid, r²SCAN+rVV10 and rev-vdW-DF2 agree on its charge at mid-gap. From the vacuum, the 4 functionals' (+1/0) levels span 0.19 eV, or 11% of HSE06's gap. From the vacuum, the 4 functionals' (0/-1) levels span 0.09 eV, or 5% of HSE06's gap.", "states": [{"charge": 1, "method": "HSE06", "net_spin_μB": 0, "structure": "One Li lies 1.44 Å beyond the sheet's outer plane of atoms, in line with a site of Sb on the sheet's far side along the normal, with 3 Sb at 2.83 Å. The sheet bends by 0.6 Å across the cell.", "Bader_charges_e": ["Li +0.89"], "one_electron_levels_in_the_gap_eV": {"HSE06": [], "r²SCAN+rVV10 with spin–orbit coupling": []}, "charge_correction_eV": 0.66, "nearest_atoms": ["Li 0.00 0.00 1.76", "Sb 1.98 1.14 0.09", "Sb -1.98 1.14 0.09", "Sb 0.00 -2.28 0.08", "Sb 0.00 0.00 -1.64"], "next_states_found": [{"higher_by_eV": {"HSE06": 0.12}, "net_spin_μB": 0, "structure": "One Li lies 1.60 Å beyond the sheet's outer plane of atoms, in a hollow, with 3 Sb at 2.91 Å. The sheet bends by 0.7 Å across the cell."}]}, {"charge": 0, "method": "HSE06", "net_spin_μB": 1, "structure": "One Li lies 1.59 Å beyond the sheet's outer plane of atoms, in a hollow, with 3 Sb at 2.89 Å. The sheet bends by 0.5 Å across the cell.", "largest_moments_μB": ["Sb 0.12", "Sb 0.12", "Sb 0.12", "Sb 0.05", "Sb 0.05", "Sb 0.05"], "Bader_charges_e": ["Li +0.88"], "one_electron_levels_in_the_gap_eV": {"HSE06": ["1.25: up, filled, 92% on Sb, 8% on Li"], "r²SCAN+rVV10 with spin–orbit coupling": ["0.79: filled"]}, "nearest_atoms": ["Li 0.00 0.00 1.90", "Sb 1.95 -1.13 0.10", "Sb -1.95 -1.13 0.09", "Sb 0.00 2.25 0.09", "Sb 2.13 1.22 -1.47", "Sb 0.00 -2.46 -1.47", "Sb -2.12 1.22 -1.48"], "next_states_found": [{"higher_by_eV": {"HSE06": 0.01}, "net_spin_μB": 1, "structure": "One Li lies 1.41 Å beyond the sheet's outer plane of atoms, in line with a site of Sb on the sheet's far side along the normal, with 3 Sb at 2.78 (×2) and 2.89 Å. The sheet bends by 0.6 Å across the cell."}, {"higher_by_eV": {"HSE06": 0.11}, "net_spin_μB": 1, "structure": "One Li lies 1.18 Å beyond the sheet's outer plane of atoms, in line with a site of Sb on the sheet's far side along the normal, with 4 Sb at 2.74, 2.79 (×2) and 2.95 Å. Of the host's atoms, these have drawn apart: Sb–Sb from 2.85 to 3.51 Å. The sheet bends by 0.2 Å across the cell."}]}, {"charge": -1, "method": "HSE06", "net_spin_μB": 0, "structure": "One Sb lies 1.13 Å outwards and 0.90 Å sideways from a site of Sb, with 1 Li at 2.68 Å and 2 Sb at 2.83 Å. From it, that site's other neighbours are 1 Sb at 4.73 Å. One Li lies 0.67 Å beyond the sheet's outer plane of atoms, in a hollow, with 4 Sb at 2.68, 2.79 and 2.90 (×2) Å. The sheet bends by 0.6 Å across the cell.", "Bader_charges_e": ["Sb -0.48", "Li +0.86"], "one_electron_levels_in_the_gap_eV": {"HSE06": ["0.39: filled, 88% on Sb, 12% on Li", "0.61: filled, 94% on Sb, 6% on Li"], "r²SCAN+rVV10 with spin–orbit coupling": ["0.16 (×2): filled", "0.37 (×2): filled"]}, "charge_correction_eV": 0.61, "nearest_atoms": ["Sb 1.01 0.58 2.37", "Li -1.23 -0.70 1.67", "Sb 0.27 2.23 0.18", "Sb 2.08 -0.90 0.20", "Sb -1.84 -1.08 -1.03", "Sb -1.89 -3.34 0.68", "Sb -3.84 0.04 0.64", "Sb 2.32 3.81 1.36", "Sb 4.47 0.10 1.37", "Sb -1.93 3.67 1.31", "Sb 2.22 -3.51 1.36"]}], "lowest_neutral_shapes_of_the_search": [{"method": "r²SCAN+rVV10, roughly, in the small cell", "above_the_lowest_eV": 0.0, "net_spin_μB": 1, "structure": "One Li lies 1.68 Å beyond the sheet's outer plane of atoms, in a hollow, with 3 Sb at 2.90 Å. The sheet bends by 0.1 Å across the cell."}, {"method": "r²SCAN+rVV10, roughly, in the small cell", "above_the_lowest_eV": 0.0, "net_spin_μB": 1, "structure": "One Li lies 1.49 Å beyond the sheet's outer plane of atoms, in line with a site of Sb on the sheet's far side along the normal, with 3 Sb at 2.83 (×2) and 2.84 Å. The sheet bends by 0.2 Å across the cell."}, {"method": "r²SCAN+rVV10, roughly, in the small cell", "above_the_lowest_eV": 0.06, "net_spin_μB": 1, "structure": "One Li lies 1.22 Å beyond the sheet's outer plane of atoms, in line with a site of Sb on the sheet's far side along the normal, with 4 Sb at 2.75, 2.77, 2.82 and 2.96 Å. Of the host's atoms, these have drawn apart: Sb–Sb from 2.86 to 3.46 Å."}], "run_times": ["r²SCAN+rVV10 single point in our DFT code (24 atoms): 11 s on 4 vCPUs (AMD EPYC).", "r²SCAN+rVV10 rough relaxations of the search, up to eight in turn, in our DFT code, 16 runs (25 atoms): 87 to 5,811 s each on 4 vCPUs (AMD EPYC 9755).", "relaxations with a learned potential, and not DFT (25 atoms): 2 s on one shared H100.", "r²SCAN+rVV10 single point in our DFT code, 5 runs (72 to 73 atoms): 31 to 144 s each on 16 vCPUs (AMD EPYC, AMD EPYC 9755).", "r²SCAN+rVV10 relaxation in our DFT code, 12 runs (73 atoms): 169 to 1,673 s each on 16 vCPUs (AMD EPYC 9755).", "HSE06 single point in our DFT code (72 atoms): 15 s on one H200.", "HSE06 relaxation in our DFT code, 9 runs (73 atoms): 13 to 36 s each on one H100.", "HSE06 search for a lower electronic state in our DFT code, 4 runs (73 atoms): 26 to 38 s each on one H100.", "r²SCAN+rVV10 search for a lower electronic state in our DFT code, 4 runs (73 atoms): 223 to 332 s each on 16 vCPUs (AMD EPYC 9755, Intel Xeon 6975P-C).", "screened hybrid single point in our DFT code (72 atoms): 30 s on one H200.", "screened hybrid single point with a search for a lower electronic state in our DFT code, 3 runs (73 atoms): 47 to 96 s each on one H100.", "rev-vdW-DF2 single point in our DFT code (72 atoms): 29 s on 16 vCPUs (AMD EPYC).", "rev-vdW-DF2 relaxation with a search for a lower electronic state in our DFT code, 3 runs (73 atoms): 157 to 363 s each on 16 vCPUs (AMD EPYC 9755).", "r²SCAN+rVV10 spin–orbit single point in our DFT code (72 atoms): 15 s on one H200.", "r²SCAN+rVV10 spin–orbit single point with a search for a lower electronic state in our DFT code, 3 runs (73 atoms): 14 to 27 s each on one H100."]}